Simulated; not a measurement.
{"property": "core-level binding energies and their shifts (XPS)", "surface": "bare Ru(0001)", "species": "Cr(CO)6 (hexacarbonylchromium), adsorbed whole. Its Cr is bonded to 3 Ru of the surface; 3 of its C are each bonded to 3 Ru of the surface; 3 of its O are each bonded to 1 Ru of the surface.", "structure_from": "r²SCAN+rVV10 in our DFT code relaxed it, after a search with a learned potential. It's the lowest structure found in which the adsorbate stays whole, but the search also met a lower product of a reaction. In that functional it lies at -3.48 eV from the clean slab and the free adsorbate.", "series": ["Core levels after adsorption of Cr(CO)6 on the close-packed faces of bare metals, changing the metal", "Core levels after adsorption of Cr(CO)6 on the metals, nitrides and oxides that meet in selective deposition, changing the surface", "Core levels after adsorption of Cr(CO)6 on Ru(0001), changing how the surface is ended"], "slab": "The slab was cut from the bulk crystal, with 4 atomic layers. The lowest 2 are held at the bulk's places. Here its cell has 64 Ru, Cr, 6 C and 6 O in all, on 1.01 nm², which makes 0.99 of the added species per nm².", "definition": "A binding energy is the energy that takes one electron out of that atom's core shell, with the other electrons relaxed and the nuclei held, as in the main line of an X-ray photoelectron spectrum (XPS). It counts from the Fermi level. For a shift from a gas, the clean face's work function is added. A shift is this line less the other, so that a positive one is a higher binding energy. Its initial-state part is the change in the depth of the shell's Kohn–Sham level without a hole, and its final-state part is the rest, which is negative where the hole is better screened. Satellites, multiplets and vibrations are left out.", "method": "Plane-wave PAW DFT in VASP 6.6.1, in r²SCAN, RPBE and PBEsol, all on that one structure, with a cutoff of 450 eV, real-space projectors, Gaussian smearing of 0.15 eV, a shifted 3×3 mesh, and the Coulomb kernel cut off across the vacuum. The PAW files are Ru, Cr_sv, C and O. Each energy is the difference of two self-consistent total energies, with and without the hole (ΔSCF). The hole is spherical and has no spin, and the rest of the core is frozen. The runs have no spin. The electron goes to the Fermi level. Our own classical correction, for a charge and its mirror image with the calculated dipole, takes out the repulsion of the hole's periodic images. Charges are Bader's, from critic2, and count the hole's own. They're only a rough guide to a shift, since a hole makes its atom's basin swell, and the border between two atoms of one element moves easily. So a species' gain of Bader electrons overstates what the hole draws from the slab, most of all where its atom is bonded to the surface. A bond here is a distance within about 0.4 Å of the sum of two covalent radii.", "scale": "The calculation gives only differences, so each functional is made to match one measured line of each element, which no shift depends on: Cr 2p3/2 at 574.26 eV from the Fermi level in chromium (as given by NIST Technical Note 1289); O 1s at 539.9 eV in H2O gas (as given by Ozaki et al., 2016); C 1s at 290.84 eV in CH4 gas (as given by Wang and Chong, 2025); Ru 3d5/2 at 280 eV from the Fermi level in ruthenium (as given by the X-Ray Data Booklet).", "known_errors": "Our lab check was on faces of metals, clean and with atoms or small molecules. r²SCAN missed 19 measured shifts of the substrate's own top atoms by 0.07 eV on average, or 20% of their mean size (RPBE by 0.06 eV and PBEsol by 0.06 eV), and by 0.1 at most, and had the right sign in 15 of the 15 of 0.2 eV or more. It missed 34 binding energies by 0.20 eV on average, or 0.05% (RPBE by 0.26 eV and PBEsol by 0.27 eV), and by 0.7 at most. In a change of those from one species or surface to another it missed by 0.29 eV, or 23% of the changes' mean size. That met our own marks. It had no case like this one, with such a species on this sort of substrate, so these values' errors may be larger. A transition metal's own line in a compound is less sure: r²SCAN missed 6 measured shifts of Ti, Cr, Fe and Co between gases by 0.45 eV on average, or 18% (HSE06 by 0.30 eV). The scale of Cr is set in a metallic crystal, and carries over to other materials less well. On such scales r²SCAN's binding energies of gases were off from measurements by -0.1 to +0.1 eV for Sn, -1.2 to -0.3 eV for Ti, -1.1 to -0.3 eV for Cr, +0.3 to +0.4 eV for Fe and +0.2 to +0.9 eV for Co (at most 0.3%), and no other element was tested. A distance between such a line and another element's has that error too, and shifts between like compounds should be surer. On the molecules by which we chose the PAW files, r²SCAN's shifts differed on average from those of all-electron PySCF, whose whole core relaxes, by 0.07 eV for Cr (1%; 2 molecules; 0.01 eV in the final-state part alone), 0.03 eV for O (2%; 8 molecules; 0.05 eV in the final-state part alone), 0.05 eV for C (1%; 10 molecules; 0.03 eV in the final-state part alone) and 0.34 eV for Ru (5%; 3 molecules; 0.07 eV in the final-state part alone). In tests on Al, Cu or Ru, a line moved by 0.02 eV on average and 0.07 at most with the holes twice as far apart, at the same coverage (6 holes, in PBEsol); by 0.01 eV on average and 0.02 at most with a finer k-mesh (6 holes, in PBEsol); by 0.04 eV on average and 0.14 at most with a cutoff of 600 eV and exact projectors (6 holes, in r²SCAN). At the top of a tall species the holes' distance moved one by 0.11 eV. No thicker slab of a metal was tested. No shift of a surface species from a free molecule was checked against measurements, and such a one also has the error of the face's vacuum level. The lines are for this coverage, and include the field of the species in the other cells. In three PBEsol tests outside metals, a quarter of the coverage moved a line by 0.14 to 0.37 eV, or 14 to 27% of the species' change to the vacuum level. A line also depends on its structure: bonds 0.02 Å shorter moved one molecule's Hf 4f by 0.22 eV.", "substrate": {"about": "Its own lines are of a hole in a supercell of 96 atoms of the bulk crystal, at the slab's calculated lattice. The scales' crystals have lattices of their own, so even a pure metal's line can differ a little from the one that sets its scale.", "binding_energy_eV": {"Ru 3d5/2": {"r²SCAN": 279.99, "RPBE": 280.0, "PBEsol": 279.99}}, "clean_face's_work_function_eV": {"r²SCAN": 5.05, "RPBE": 4.87, "PBEsol": 5.17}, "work_function_with_the_species_in_r²SCAN_eV": 5.22}, "lines": [{"line": "Cr 2p3/2", "atom": "Cr1", "which_is": "Cr in Cr(CO)6, bonded to 6 C, and to 3 Ru of the surface", "atoms_like_it_with_itself": 1, "bond_lengths_ang": {"C": [1.89, 1.89, 1.89, 1.98, 1.98, 1.98], "surface Ru": [2.77, 2.77, 2.77]}, "height_over_the_clean_face's_outermost_heavy_atom_ang": 2.4, "binding_energy_eV": {"r²SCAN": 574.29, "RPBE": 574.37, "PBEsol": 574.33}, "shifts": [{"from": "free Cr(CO)6's Cr bonded to 6 C", "eV": {"r²SCAN": -2.32, "RPBE": -2.35, "PBEsol": -2.19}, "initial-state_part_in_r²SCAN_eV": 0.28, "final-state_part_in_r²SCAN_eV": -2.6}], "in_r²SCAN": {"bader_charge_without_and_with_the_hole_e": [1.19, 0.93], "species'_gain_of_bader_electrons_with_the_hole": 0.92, "correction_for_the_hole's_images_already_included_eV": -0.01}}, {"line": "O 1s", "atom": "O2", "which_is": "O in Cr(CO)6, bonded to C, and to Ru of the surface", "atoms_like_it_with_itself": 3, "bond_lengths_ang": {"C": [1.25], "surface Ru": [2.1]}, "height_over_the_clean_face's_outermost_heavy_atom_ang": 2.1, "binding_energy_eV": {"r²SCAN": 530.82, "RPBE": 530.84, "PBEsol": 530.98}, "shifts": [{"from": "free Cr(CO)6's O bonded to C", "eV": {"r²SCAN": -4.05, "RPBE": -3.97, "PBEsol": -3.75}, "initial-state_part_in_r²SCAN_eV": -0.9, "final-state_part_in_r²SCAN_eV": -3.15}], "in_r²SCAN": {"bader_charge_without_and_with_the_hole_e": [-1.11, -0.75], "species'_gain_of_bader_electrons_with_the_hole": 0.85, "correction_for_the_hole's_images_already_included_eV": 0.0}}, {"line": "C 1s", "atom": "C3", "which_is": "C in Cr(CO)6, bonded to O and Cr, and to 3 Ru of the surface", "atoms_like_it_with_itself": 3, "bond_lengths_ang": {"O": [1.25], "Cr": [1.98], "surface Ru": [2.14, 2.21, 2.23]}, "height_over_the_clean_face's_outermost_heavy_atom_ang": 1.6, "binding_energy_eV": {"r²SCAN": 285.22, "RPBE": 285.24, "PBEsol": 285.45}, "shifts": [{"from": "free Cr(CO)6's C bonded to O and Cr", "eV": {"r²SCAN": -3.29, "RPBE": -3.11, "PBEsol": -2.93}, "initial-state_part_in_r²SCAN_eV": -0.01, "final-state_part_in_r²SCAN_eV": -3.28}], "in_r²SCAN": {"bader_charge_without_and_with_the_hole_e": [0.35, -0.32], "species'_gain_of_bader_electrons_with_the_hole": 1.08, "correction_for_the_hole's_images_already_included_eV": 0.0}}, {"line": "O 1s", "atom": "O4", "which_is": "O in Cr(CO)6, bonded to C", "atoms_like_it_with_itself": 3, "bond_lengths_ang": {"C": [1.14]}, "height_over_the_clean_face's_outermost_heavy_atom_ang": 4.3, "doubt": "The hole draws much of an electron from the slab, although it lies over 4 Å above the surface. That state may be weak in a spectrum, whose main line would then lie higher.", "binding_energy_eV": {"r²SCAN": 532.79, "RPBE": 532.71, "PBEsol": 532.78}, "shifts": [{"from": "free Cr(CO)6's O bonded to C", "eV": {"r²SCAN": -2.08, "RPBE": -2.1, "PBEsol": -1.95}, "initial-state_part_in_r²SCAN_eV": 0.12, "final-state_part_in_r²SCAN_eV": -2.2}], "in_r²SCAN": {"bader_charge_without_and_with_the_hole_e": [-1.12, -0.71], "species'_gain_of_bader_electrons_with_the_hole": 0.86, "correction_for_the_hole's_images_already_included_eV": -0.03}}, {"line": "C 1s", "atom": "C5", "which_is": "C in Cr(CO)6, bonded to O and Cr", "atoms_like_it_with_itself": 3, "bond_lengths_ang": {"O": [1.14], "Cr": [1.89]}, "height_over_the_clean_face's_outermost_heavy_atom_ang": 3.6, "binding_energy_eV": {"r²SCAN": 286.09, "RPBE": 285.91, "PBEsol": 286.13}, "shifts": [{"from": "free Cr(CO)6's C bonded to O and Cr", "eV": {"r²SCAN": -2.43, "RPBE": -2.44, "PBEsol": -2.26}, "initial-state_part_in_r²SCAN_eV": 0.11, "final-state_part_in_r²SCAN_eV": -2.54}], "in_r²SCAN": {"bader_charge_without_and_with_the_hole_e": [0.98, 0.35], "species'_gain_of_bader_electrons_with_the_hole": 0.92, "correction_for_the_hole's_images_already_included_eV": -0.01}}, {"line": "Ru 3d5/2", "atom": "Ru6", "which_is": "surface Ru bonded to 9 Ru, and to 2 C and Cr of the species", "atoms_like_it_with_itself": 3, "bond_lengths_ang": {"Ru": "2.69 to 2.79", "species C": [2.21, 2.23], "species Cr": [2.77]}, "height_over_the_clean_face's_outermost_heavy_atom_ang": 0.2, "binding_energy_eV": {"r²SCAN": 279.71, "RPBE": 279.73, "PBEsol": 279.75}, "shifts": [{"from": "the substrate's own line", "eV": {"r²SCAN": -0.28, "RPBE": -0.26, "PBEsol": -0.25}, "initial-state_part_in_r²SCAN_eV": -0.25, "final-state_part_in_r²SCAN_eV": -0.03}], "in_r²SCAN": {"bader_charge_without_and_with_the_hole_e": [0.13, -0.16], "correction_for_the_hole's_images_already_included_eV": 0.0}}, {"line": "Ru 3d5/2", "atom": "Ru7", "which_is": "surface Ru bonded to 9 Ru, and to O and C of the species", "atoms_like_it_with_itself": 3, "bond_lengths_ang": {"Ru": "2.55 to 2.76", "species O": [2.1], "species C": [2.14]}, "height_over_the_clean_face's_outermost_heavy_atom_ang": 0.0, "binding_energy_eV": {"r²SCAN": 279.95, "RPBE": 279.95, "PBEsol": 279.96}, "shifts": [{"from": "the substrate's own line", "eV": {"r²SCAN": -0.04, "RPBE": -0.04, "PBEsol": -0.04}, "initial-state_part_in_r²SCAN_eV": -0.05, "final-state_part_in_r²SCAN_eV": 0.01}], "in_r²SCAN": {"bader_charge_without_and_with_the_hole_e": [0.2, -0.12], "correction_for_the_hole's_images_already_included_eV": 0.0}}], "agreement_of_the_functionals": {"shifts_whose_sign_they_agree_on": 6, "shifts_whose_sign_they_disagree_on": 0, "other_shifts_within_0.1_eV_of_zero_in_one_or_more": 1, "their_mean_span": "0.17 eV, or 8% of the shifts' mean size"}, "clean_face's_top_atoms'_binding_energies_in_r²SCAN_eV": ["Ru bonded to 9 Ru, 0.0 Å deep: 279.65", "Ru bonded to 12 Ru, 2.0 Å deep: 280.16"], "structure": {"about": "In Å, with z along the outward normal. The atoms with lines are numbered, and the rest of the species and the slab's nearest atoms follow.", "cell_ang": [[10.788, 0.0, 0.0], [-5.394, 9.343, 0.0], [0.0, 0.0, 21.0]], "atoms": ["Cr1 0.00 0.00 0.00", "O2 -2.56 -1.49 -0.38", "C3 -1.55 -0.91 -0.83", "O4 0.00 -2.42 1.82", "C5 0.00 -1.51 1.14", "Ru6 1.38 0.81 -2.26", "Ru7 -2.76 -1.59 -2.47", "C 1.31 0.77 1.13", "O 2.12 1.23 1.79", "C 1.56 -0.90 -0.83", "O 2.57 -1.49 -0.38", "C 0.01 1.80 -0.84", "O 0.01 2.96 -0.38", "C -1.32 0.77 1.11", "O -2.13 1.24 1.77", "Ru 0.00 3.18 -2.47", "Ru 2.74 -1.59 -2.47", "Ru -0.01 -1.60 -2.25", "Ru -1.39 0.80 -2.25", "Ru -2.70 -3.12 -4.51", "Ru -4.05 -0.77 -4.51", "Ru -1.32 -0.76 -4.49", "Ru -4.05 -3.89 -2.48", "Ru -5.40 -1.55 -2.48", "Ru 4.07 0.80 -2.47", "Ru 2.73 3.13 -2.46", "Ru 2.69 1.55 -4.50", "Ru 0.00 1.53 -4.49", "Ru -4.08 0.80 -2.47", "Ru -1.35 -3.93 -2.46", "Ru 1.32 -0.76 -4.50", "Ru 1.34 -3.93 -2.47", "Ru 2.66 -6.22 -2.47", "Ru -1.36 5.45 -2.48"]}, "run_times": ["the ground state of a slab in VASP, in PBEsol and then RPBE and then r²SCAN (77 atoms): 1,345 s on 16 vCPUs (AMD EPYC).", "a core hole of a slab in VASP, in PBEsol and then RPBE and then r²SCAN, 7 runs (77 atoms): 1,588 to 2,285 s each on 16 vCPUs (AMD EPYC, Intel Xeon)."]}